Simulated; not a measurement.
{"material": "amorphous Al₀.₇Ge₀.₃O₁.₆₅ on 4H-SiC", "family": "amorphous insulators on GaN and silicon carbide", "design": {"channel": "4H-SiC", "host": "Al", "guest": "Ge", "share": 0.3, "nitrogen": 0}, "what": "one cell of amorphous Al₀.₇Ge₀.₃O₁.₆₅", "formula": "Al32Ge14O76", "method": "Quenched from the melt with the learned potential PET-MAD, which also gave the vibrations, and relaxed with its cell in r²SCAN (our DFT code). The gap with vibrations is from one snapshot, so its difference from the gap at rest is noisy. A gap is at Γ. It passes over one filled level for every 20 anions, and up to as many empty ones that are spread over fewer than ten atoms. Our DFT code is version 0.2.0, and VASP is version 6.6.1, in our patched build r10. PET-MAD gives forces in two ways, as the gradient of its energy and by a quicker direct prediction, which needn't agree with it. This cell was quenched with the gradient, and the glasses in the method's own check against measurements with the direct forces. The optical permittivity is from r²SCAN in VASP.", "check_against_measurements": {"summary": "Barriers for holes were compared with 18 photoemission values from three groups, mostly of simple oxides on GaN. A change of insulator within one group's values was 0.63 eV off, against 1.03 eV for predicting no change, but among the metal oxides alone it was hardly better than predicting no change. Barriers for electrons failed the same check (1.6 eV off, no better than no change), and oxynitrides, the interface's own dipole and the other properties are unchecked.", "properties": {"barrier for holes": {"bar": "missed, with an error in a change of 0.63 eV, where 0.5 was allowed and predicting no change gives 1.03", "least_change_taken_as_resolved": "0.65 eV"}}, "failed": {"barrier for electrons": "an error in a change of 1.63 eV, against a bar of 0.50 and 1.60 for predicting no change"}}, "known_limit": "Against 12 measured cases on GaN and SiC, ten of this method's conduction edges were within about 0.8 eV, as often high as low. MgO's was about 3 eV too low, and that of an oxide of Al and Ti 1.5 eV too high. So a change in the barrier for electrons between insulators was no better than predicting none.", "caveats": ["By our own rule, a cell is partly crystallised if its cations' strongest Bragg peak is over half a perfect crystal's. Glassy ones have 0.15 to 0.4 of it, and some lie between.", "The hybrid's gaps of these glasses can miss those of real films by about 2 eV either way. Silica's is 9.9 eV against a measured 8.9 (Afanas'ev and Stesmans, 2000), and MgO's barriers on GaN are 2.3 eV for holes and 0.1 for electrons, against a measured 1.2 and 2.8 (Supardan and colleagues, 2019)."], "quench_ps": 14.1, "partly_crystallised": false, "density_g_cm3": 3.512, "optical_permittivity_zz": 2.818, "gap_ev": {"r2scan": 3.703, "hse06": 4.843, "dielectric_dependent_pbe0": 6.684, "dielectric_dependent_pbe0_with_vibrations": 6.309}, "cations": {"Al": {"anions_around": 4.5, "median_bond_angstrom": 1.807}, "Ge": {"anions_around": 4.214, "median_bond_angstrom": 1.784}}, "largest_force_left_ev_angstrom": 0.021, "structure_from_learned_potential": {"lattice_angstrom": [[11.389, 0.0, 0.0], [0.0, 11.389, 0.0], [0.0, 0.0, 11.389]], "sites_fractional": [["Al", 0.7491, 0.1772, 0.6482], ["O", 0.253, 0.7421, 0.8822], ["O", 0.0371, 0.0146, 0.0712], ["O", 0.1658, 0.7825, 0.4116], ["Ge", 0.3627, 0.8678, 0.9182], ["Al", 0.4418, 0.3511, 0.5983], ["O", 0.0814, 0.8217, 0.7242], ["Ge", 0.8417, 0.8607, 0.2937], ["Al", 0.7567, 0.6553, 0.8807], ["Al", 0.9801, 0.5223, 0.5709], ["Ge", 0.4597, 0.0618, 0.0758], ["O", 0.9017, 0.1467, 0.4109], ["O", 0.1114, 0.2568, 0.3996], ["O", 0.7273, 0.5002, 0.578], ["O", 0.6586, 0.752, 0.9375], ["Al", 0.9152, 0.0274, 0.5336], ["Al", 0.1294, 0.956, 0.6835], ["O", 0.4634, 0.6023, 0.9038], ["Al", 0.3181, 0.5037, 0.1816], ["Ge", 0.2019, 0.2336, 0.5218], ["O", 0.0236, 0.5876, 0.1645], ["Ge", 0.3198, 0.7462, 0.1641], ["O", 0.0037, 0.7851, 0.9718], ["O", 0.8023, 0.9916, 0.0159], ["O", 0.078, 0.994, 0.5414], ["O", 0.9486, 0.9198, 0.3929], ["O", 0.1016, 0.0687, 0.7866], ["O", 0.8409, 0.5886, 0.9929], ["O", 0.9181, 0.1574, 0.8981], ["O", 0.302, 0.2295, 0.2754], ["O", 0.5178, 0.9713, 0.6044], ["O", 0.3582, 0.8108, 0.5394], ["O", 0.4572, 0.4529, 0.7039], ["Al", 0.6671, 0.9167, 0.5584], ["O", 0.7446, 0.3006, 0.7373], ["O", 0.1691, 0.0075, 0.2968], ["O", 0.1857, 0.4316, 0.2377], ["O", 0.926, 0.6638, 0.5465], ["O", 0.6837, 0.7561, 0.5831], ["Al", 0.5996, 0.4981, 0.2144], ["Ge", 0.0811, 0.4654, 0.7959], ["O", 0.2904, 0.1118, 0.4844], ["O", 0.8597, 0.2023, 0.131], ["Ge", 0.8397, 0.7506, 0.633], ["Al", 0.5369, 0.4895, 0.8242], ["Al", 0.3087, 0.5999, 0.9169], ["O", 0.3972, 0.8262, 0.2891], ["Al", 0.7289, 0.0868, 0.1446], ["Al", 0.4465, 0.0906, 0.522], ["Ge", 0.6794, 0.4067, 0.4703], ["O", 0.0696, 0.5949, 0.8953], ["O", 0.4484, 0.4591, 0.2571], ["O", 0.5673, 0.6152, 0.3817], ["O", 0.2532, 0.4671, 0.8582], ["Al", 0.5185, 0.9265, 0.2998], ["O", 0.298, 0.61, 0.0708], ["O", 0.3022, 0.211, 0.871], ["Al", 0.7439, 0.1357, 0.3887], ["Al", 0.9823, 0.1638, 0.0464], ["O", 0.2874, 0.9815, 0.7095], ["O", 0.4534, 0.0014, 0.9351], ["O", 0.4799, 0.2073, 0.6057], ["O", 0.1284, 0.5186, 0.6516], ["Al", 0.5443, 0.6919, 0.009], ["Al", 0.583, 0.2921, 0.0247], ["O", 0.9229, 0.3814, 0.5275], ["Al", 0.0132, 0.1976, 0.7543], ["Al", 0.3403, 0.3457, 0.9197], ["O", 0.425, 0.7971, 0.0472], ["O", 0.1136, 0.2267, 0.09], ["O", 0.4722, 0.2098, 0.0898], ["O", 0.6745, 0.1654, 0.0007], ["Ge", 0.1035, 0.9165, 0.4023], ["O", 0.0843, 0.5174, 0.4329], ["Ge", 0.9631, 0.2893, 0.4168], ["O", 0.1214, 0.2438, 0.6449], ["Al", 0.1853, 0.9718, 0.1117], ["Al", 0.0484, 0.4913, 0.2809], ["O", 0.5719, 0.6219, 0.1366], ["Ge", 0.403, 0.8819, 0.6612], ["O", 0.7214, 0.0577, 0.5219], ["O", 0.6911, 0.1995, 0.26], ["O", 0.0485, 0.3263, 0.8426], ["Al", 0.099, 0.7483, 0.8515], ["O", 0.3033, 0.6381, 0.2774], ["Al", 0.2479, 0.0787, 0.8402], ["Al", 0.7795, 0.4448, 0.7166], ["O", 0.7086, 0.4344, 0.3187], ["Al", 0.3137, 0.735, 0.411], ["O", 0.7123, 0.0681, 0.7638], ["Al", 0.6591, 0.7215, 0.4292], ["O", 0.5217, 0.4061, 0.4757], ["O", 0.3279, 0.0303, 0.1567], ["O", 0.6875, 0.5281, 0.8156], ["O", 0.9334, 0.3729, 0.2826], ["Al", 0.9308, 0.905, 0.0436], ["O", 0.9291, 0.4929, 0.7248], ["O", 0.6678, 0.3871, 0.1141], ["Al", 0.3085, 0.0842, 0.3149], ["O", 0.9039, 0.8197, 0.164], ["O", 0.7685, 0.9985, 0.277], ["O", 0.2932, 0.363, 0.5305], ["O", 0.9068, 0.1385, 0.6472], ["Ge", 0.975, 0.6368, 0.0321], ["O", 0.5727, 0.994, 0.1635], ["O", 0.1926, 0.8219, 0.1365], ["O", 0.8387, 0.9026, 0.5989], ["Al", 0.7809, 0.3225, 0.2101], ["O", 0.6097, 0.87, 0.4107], ["O", 0.3335, 0.5859, 0.4807], ["Al", 0.2134, 0.5006, 0.5223], ["O", 0.8476, 0.7262, 0.7804], ["O", 0.4561, 0.05, 0.3704], ["O", 0.2364, 0.9626, 0.9492], ["Ge", 0.221, 0.2941, 0.1682], ["O", 0.4447, 0.8207, 0.7925], ["Ge", 0.7725, 0.0986, 0.8973], ["Al", 0.451, 0.5222, 0.4002], ["O", 0.7161, 0.2594, 0.4947], ["O", 0.5004, 0.3693, 0.9194], ["O", 0.3111, 0.3782, 0.072], ["O", 0.7876, 0.733, 0.35]]}, "structure_after_r2scan": {"lattice_angstrom": [[11.255, 0.058, -0.224], [0.058, 11.601, -0.259], [-0.224, -0.259, 11.221]], "sites_fractional": [["Al", 0.7493, 0.1844, 0.6468], ["O", 0.2537, 0.7326, 0.8702], ["O", 0.0327, 0.0109, 0.0735], ["O", 0.1712, 0.7932, 0.4241], ["Ge", 0.3562, 0.8568, 0.9138], ["Al", 0.447, 0.3513, 0.5942], ["O", 0.0734, 0.8238, 0.7243], ["Ge", 0.8353, 0.8611, 0.2883], ["Al", 0.7562, 0.6609, 0.8827], ["Al", 0.9766, 0.5229, 0.571], ["Ge", 0.4501, 0.0652, 0.0742], ["O", 0.9023, 0.1499, 0.4077], ["O", 0.1137, 0.2552, 0.3991], ["O", 0.7265, 0.4995, 0.5837], ["O", 0.6596, 0.7556, 0.947], ["Al", 0.912, 0.0306, 0.5349], ["Al", 0.1277, 0.9533, 0.6883], ["O", 0.4648, 0.6007, 0.9062], ["Al", 0.3117, 0.5069, 0.1795], ["Ge", 0.2017, 0.2347, 0.529], ["O", 0.0302, 0.5897, 0.1682], ["Ge", 0.3203, 0.7452, 0.1635], ["O", 0.0055, 0.7848, 0.9715], ["O", 0.7983, 0.9912, 0.0062], ["O", 0.0781, 0.9992, 0.5458], ["O", 0.9456, 0.9213, 0.3922], ["O", 0.1115, 0.0715, 0.7897], ["O", 0.8458, 0.5941, 0.992], ["O", 0.9198, 0.1557, 0.8998], ["O", 0.3088, 0.2304, 0.281], ["O", 0.5216, 0.9754, 0.6091], ["O", 0.3888, 0.7951, 0.5375], ["O", 0.4593, 0.4566, 0.7005], ["Al", 0.6733, 0.9233, 0.56], ["O", 0.7431, 0.3065, 0.7409], ["O", 0.1686, 0.0058, 0.2989], ["O", 0.1871, 0.4314, 0.2418], ["O", 0.9231, 0.6626, 0.5491], ["O", 0.6855, 0.7653, 0.5814], ["Al", 0.6001, 0.5003, 0.2165], ["Ge", 0.0814, 0.4625, 0.7974], ["O", 0.2915, 0.114, 0.4904], ["O", 0.8581, 0.1959, 0.1323], ["Ge", 0.8432, 0.757, 0.6358], ["Al", 0.5381, 0.4866, 0.8284], ["Al", 0.3088, 0.5953, 0.9115], ["O", 0.4007, 0.8257, 0.2857], ["Al", 0.7271, 0.0858, 0.1384], ["Al", 0.4496, 0.0916, 0.5275], ["Ge", 0.6821, 0.4032, 0.472], ["O", 0.0749, 0.596, 0.8983], ["O", 0.4479, 0.4642, 0.2526], ["O", 0.5697, 0.613, 0.3846], ["O", 0.2532, 0.4612, 0.8543], ["Al", 0.5172, 0.929, 0.2951], ["O", 0.298, 0.6093, 0.0673], ["O", 0.3018, 0.2068, 0.8703], ["Al", 0.7431, 0.1358, 0.384], ["Al", 0.9832, 0.1581, 0.0515], ["O", 0.2902, 0.9694, 0.7092], ["O", 0.4258, 0.0071, 0.9269], ["O", 0.4926, 0.2117, 0.606], ["O", 0.128, 0.5175, 0.655], ["Al", 0.5477, 0.6925, 0.0137], ["Al", 0.5779, 0.2884, 0.0221], ["O", 0.9181, 0.3843, 0.5202], ["Al", 0.0206, 0.1979, 0.7606], ["Al", 0.3357, 0.3419, 0.9187], ["O", 0.424, 0.7966, 0.0457], ["O", 0.1163, 0.2216, 0.0937], ["O", 0.4662, 0.2108, 0.0848], ["O", 0.669, 0.1627, 0.995], ["Ge", 0.1034, 0.9218, 0.4043], ["O", 0.0807, 0.5166, 0.4351], ["Ge", 0.9643, 0.2892, 0.4112], ["O", 0.1208, 0.2498, 0.6506], ["Al", 0.1815, 0.9638, 0.1096], ["Al", 0.0465, 0.49, 0.28], ["O", 0.5788, 0.6222, 0.1397], ["Ge", 0.414, 0.879, 0.6618], ["O", 0.7304, 0.0575, 0.5159], ["O", 0.6884, 0.1994, 0.255], ["O", 0.0446, 0.3306, 0.8492], ["Al", 0.0951, 0.7457, 0.8477], ["O", 0.2997, 0.6419, 0.2764], ["Al", 0.264, 0.0679, 0.8505], ["Al", 0.7798, 0.4469, 0.7228], ["O", 0.7097, 0.4302, 0.3213], ["Al", 0.3133, 0.7305, 0.4139], ["O", 0.7093, 0.0743, 0.7536], ["Al", 0.6574, 0.7275, 0.4246], ["O", 0.5218, 0.4042, 0.4716], ["O", 0.3213, 0.0328, 0.1553], ["O", 0.6873, 0.5309, 0.8211], ["O", 0.9341, 0.3711, 0.276], ["Al", 0.9256, 0.903, 0.0392], ["O", 0.9298, 0.4943, 0.7263], ["O", 0.6662, 0.3853, 0.1121], ["Al", 0.3055, 0.0878, 0.3172], ["O", 0.8989, 0.8206, 0.1575], ["O", 0.7645, 0.9989, 0.2702], ["O", 0.2926, 0.3613, 0.5349], ["O", 0.9079, 0.1438, 0.6503], ["Ge", 0.9822, 0.6417, 0.0343], ["O", 0.5655, 0.9953, 0.1572], ["O", 0.1896, 0.8185, 0.1367], ["O", 0.8439, 0.9065, 0.6046], ["Al", 0.779, 0.319, 0.2086], ["O", 0.6134, 0.8754, 0.4067], ["O", 0.3303, 0.5811, 0.4794], ["Al", 0.2138, 0.4984, 0.5259], ["O", 0.8451, 0.7307, 0.7845], ["O", 0.4553, 0.0496, 0.3725], ["O", 0.2248, 0.9464, 0.9464], ["Ge", 0.2266, 0.2942, 0.1718], ["O", 0.4513, 0.817, 0.7946], ["Ge", 0.7725, 0.1001, 0.8926], ["Al", 0.453, 0.5224, 0.4025], ["O", 0.7132, 0.2571, 0.495], ["O", 0.4961, 0.3688, 0.9179], ["O", 0.3044, 0.378, 0.0713], ["O", 0.7838, 0.7365, 0.3419]]}, "run_times": ["r²SCAN and HSE06 on the channel's crystal in our DFT code (8 atoms): 8 s on 16 vCPUs (Intel Xeon).", "melt and quench of the insulator on the channel with PET-MAD, 10 runs (294 atoms): 776 to 1,284 s each on 16 vCPUs (AMD EPYC, Intel Xeon).", "r²SCAN relaxation of the stack in our DFT code, 10 runs (390 atoms): 145 to 446 s each on 16 vCPUs (AMD EPYC, Intel Xeon).", "melt, quench and vibrations of the glass with PET-MAD, on its energy's gradient, 6 runs (122 atoms): 2,805 to 4,140 s each on 4 vCPUs (AMD EPYC, Intel Xeon).", "r²SCAN relaxation of the glass in our DFT code, 6 runs (122 atoms): 153 to 290 s each on 16 vCPUs (AMD EPYC, Intel Xeon).", "levels of the glass in our DFT code, once with HSE06 and twice with dielectric-dependent PBE0, 6 runs (122 atoms): 245 to 768 s each on 16 vCPUs (AMD EPYC, Intel Xeon)."]}